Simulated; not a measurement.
{"formula": "FeCo", "space_group": "P4mm", "property": "relaxed structure and formation energy", "method": {"name": "r²SCAN", "program": "dft", "known_error": "On magnetic metals in our tests, it missed measured formation enthalpies by 0.08 eV per atom and volumes by 2% on average. Its competing phases and elements may have used any of our builds. Put on one zero, their energies agreed within 0.13 meV per atom in nine of ten, but about one magnetic run in fifty ended in another state."}, "notes": ["A learned potential took the relaxation's first steps, and DFT finished it. No distortion of lower symmetry was looked for, except any that an order of spins or orbitals brings, so the crystal may be unstable against one.", "The hull is built from a list of measured and predicted phases of these elements, in the same method. Most of those were relaxed by a learned potential and then loosely by DFT, which in a few left the potential's cell as it was.", "In our tests the cohesive energies of 22 transition metals missed by 0.4 eV per atom on average, and a compound carries its elements' errors in proportion.", "The states at the Fermi level are averaged over about 0.1 eV.", "A label such as Fe1 counts that element's sites, in the structure's order.", "The formation energy is relative to ferromagnetic bcc Fe and ferromagnetic fcc Co (lower in r²SCAN than its usual form).", "r²SCAN puts the magnetic metals Cr, Fe and Co too low in energy beside many of their compounds, so one that has been made can seem unstable, most of all where that element is among its competing phases. In our tests, the formation energies of CoSb, Co₂P, Zr₂Co, HfCo₂, FeGe, FeSi and Cr₃Si lay about 0.1 to 0.2 eV per atom above measured ones, but those of Pt's alloys with Cr or Fe (CrPt₃, FePt, FePt₃ and Fe₃Pt) lay about as far below.", "r²SCAN can give a metal moments that are too large, or that the real one lacks, and can choose the wrong order."], "values": {"formation_energy_eV_per_atom": -0.174, "energy_above_hull_meV_per_atom": 45, "cohesive_energy_eV_per_atom": 4.87, "band_gap_eV": 0.0, "states_at_fermi_level_per_eV_per_atom": 0.43, "unenhanced_sommerfeld_coefficient_mJ_per_K2_per_mol_of_atoms": 1.02, "density_g_per_cm3": 8.35, "volume_Å3_per_atom": 11.41, "magnetic_order": "ferromagnetic", "kind_of_order_is_decided_in_this_method": true, "net_moment_μB_per_formula_unit": 4.73, "dimensions_of_bonding": 3, "is_polar": true, "nearest_neighbours_Å": {"Fe–Co": 2.43}, "neighbours": {"Fe1": "5 Co (4 at 2.45 and 1 at 2.90 Å) and 9 Fe (4 at 2.51, 4 at 2.83 and 1 at 2.84 Å)", "Fe2": "8 Co (4 at 2.45 and 4 at 2.46 Å) and 6 Fe (4 at 2.83, 1 at 2.84 and 1 at 2.85 Å)", "Fe3": "9 Co (4 at 2.44, 4 at 2.47 and 1 at 2.83 Å) and 5 Fe (4 at 2.83 and 1 at 2.85 Å)", "Fe4": "5 Co (4 at 2.43 and 1 at 2.82 Å) and 8 Fe (4 at 2.51 and 4 at 2.83 Å)", "Co1": "6 Fe (4 at 2.43, 1 at 2.83 and 1 at 2.90 Å) and 8 Co (4 at 2.46 and 4 at 2.83 Å)", "Co2": "8 Fe (4 at 2.45 and 4 at 2.46 Å) and 5 Co (4 at 2.83 and 1 at 2.84 Å)", "Co3": "8 Fe (4 at 2.45 and 4 at 2.47 Å) and 6 Co (5 at 2.83 and 1 at 2.84 Å)", "Co4": "5 Fe (4 at 2.44 and 1 at 2.82 Å) and 9 Co (4 at 2.46 and 5 at 2.83 Å)"}, "lowest_mixture_of_other_formulas": [{"formula": "Fe9Co7", "space_group": "Pm-3m", "share_of_atoms": 0.533, "formation_energy_eV_per_atom": -0.205, "structure_is_from": "the Materials Project"}, {"formula": "Fe3Co4", "space_group": "I4/mmm", "share_of_atoms": 0.467, "formation_energy_eV_per_atom": -0.189, "structure_is_from": "Alexandria"}], "energy_above_that_mixture_meV_per_atom": 24}, "measured": ["Measured on FeCo (phase not stated): band gap 0 eV (metallic, no gap).", "Measured on CoFe (wairauite, Pm-3m): density 8.23 g/cm³ (calculated from X-ray cell).", "Measured on FeCo (phase not stated): density 8031 kg/m³.", "Measured on FeCo (phase not stated): density 8.3 g/cm³ (Permendur, nominal 50% Co).", "Measured on FeCo (Pm-3m): saturation moment per atom 2.42 μB (ordered alloy).", "Measured on Fe0.5Co0.5 (Pm-3m): saturation moment per atom 2.42 μB (magnetization).", "Measured on FeCo (ordered CsCl type, Pm-3m): saturation moment per atom 2.5 μB (298 K, atomically ordered, approximate value).", "Measured on FeCo (Pm-3m): volume 11.66 Å³/atom (diffraction)."], "structure": {"cell": {"a": 2.827, "c": 11.419}, "sites": [["Fe", "1a", 0, 0, 0], ["Fe", "1a", 0, 0, 0.2486], ["Fe", "1a", 0, 0, 0.4986], ["Fe", "1b", 0.5, 0.5, 0.8674], ["Co", "1a", 0, 0, 0.7463], ["Co", "1b", 0.5, 0.5, 0.1236], ["Co", "1b", 0.5, 0.5, 0.3722], ["Co", "1b", 0.5, 0.5, 0.6204]], "relaxed_in": "r²SCAN", "before_relaxation": {"source": "a calculated one from the Alexandria database", "space_group": "P4mm", "cell": {"a": 2.839, "c": 11.428}, "sites": [["Fe", "1a", 0, 0, 0], ["Fe", "1a", 0, 0, 0.2497], ["Fe", "1a", 0, 0, 0.5003], ["Fe", "1b", 0.5, 0.5, 0.8698], ["Co", "1a", 0, 0, 0.7495], ["Co", "1b", 0.5, 0.5, 0.1245], ["Co", "1b", 0.5, 0.5, 0.3736], ["Co", "1b", 0.5, 0.5, 0.6202]]}}, "notes_on_the_results": {"notes": ["The crystal lies 45 meV per atom above another structure of this formula, a measured one (COD 9004229) in space group Pm-3m. That structure has a formation energy of −0.219 eV per atom and 11.4 Å³ per atom, and is listed with 2 atoms in its primitive cell. On its own mesh of k-points, that structure's gap is zero in r²SCAN."]}, "run_times": {"relaxation_and_ground_state": ["The learned potential PET-OMat, first guess at the structure, which DFT may not use (8 atoms): 9 s on 4 vCPUs (AMD EPYC).", "r²SCAN single point, 50 runs: from 14 s (8 atoms, 484 k-points, spin-polarised, light settings) to 2.0 min (16 atoms, 242 k-points, spin-polarised, light settings) on 4 vCPUs, summing to 33 min.", "r²SCAN single point, 3 runs (16 atoms, spin-polarised): from 12 s (256 k-points, light settings) to 19 s (576 k-points) on 16 vCPUs, summing to 50 s.", "r²SCAN relaxation, 3 runs (spin-polarised): from 36 s (8 atoms, 400 k-points, 6 steps) to 95 s (16 atoms, 200 k-points, 6 steps) on 16 vCPUs (Intel Xeon), summing to 3.4 min.", "r²SCAN single point (8 atoms, 484 k-points, spin-polarised, light settings): 95 s on 16 vCPUs (AMD EPYC).", "r²SCAN single point with band energies (8 atoms, 972 k-points, bands at 241 k-points, spin-polarised): 57 s on 16 vCPUs (Intel Xeon).", "Together these used 4.0 vCPU-hours."]}}